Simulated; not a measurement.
{"formula": "MgInVO4", "space_group": "P4_122", "property": "phonon spectrum", "method": {"name": "harmonic phonons by finite displacements in r²SCAN+U", "program": "The DFT code for the forces and phonopy 4.13 for the interpolation, with our own scripts for the force constants and sums", "known_error": "In our tests of r²SCAN on magnetic insulators, mostly with a U, the highest optical frequency at Γ, without any longitudinal shift, was typically 1% from the measured one and at worst 35% (17 crystals), and the entropy, which lacks the spins' part, up to 22% too low (4)."}, "notes": ["The force constants are from frozen waves at 6 distinct wavevectors, on a superlattice that is at least 12 Å across.", "The LO–TO splitting is from Born charges and ε∞ found by perturbation theory with PBEsol+U, on the crystal as relaxed in PBEsol+U, with a U of 2.4 eV on V, so the longitudinal modes and the highest frequency are less sure than the rest.", "The sums over the modes are given whether or not the crystal survives to each temperature, and leave out anharmonicity, thermal expansion and the spins' part.", "An instability between the calculated wavevectors could be missed, as could a weak one to a uniform strain.", "The Debye temperature is that of a Debye spectrum with the same mean frequency, and can lie far from the usual one, which rests on the sound waves.", "The dispersion's lines are in the reciprocal axes of the conventional cell, and run from Γ up to the wave that doubles the primitive cell. A point with * is interpolated, which is least sure for the lowest branches, and can make a real mode imaginary. At ζ = 0 the longitudinal modes have their shift for that direction.", "The remaining notes are on the crystal's structure and ground state.", "In our tests on oxides, the gap in r²SCAN with a U missed measured ones by 0.5 eV on average, and was about as often too wide as too narrow.", "r²SCAN+U can choose the wrong magnetic order, or give one to a crystal that really has none."], "structure": {"cell": {"a": 6.079, "c": 8.731}, "sites": [["Mg", "4a", 0, 0.2499, 0], ["In", "4c", 0.2484, 0.2484, 0.375], ["V", "4b", 0.5, 0.2506, 0], ["O", "8d", 0.0281, 0.2583, 0.7604], ["O", "8d", 0.2572, 0.4765, 0.987]], "relaxed_in": "r²SCAN+U (U = 1 eV on V)", "starting_structure": "a calculated one from the Open Quantum Materials Database"}, "values": {"has_imaginary_modes": false, "highest_frequency_cm-1": 703, "optical_frequencies_at_gamma_cm-1": [108, 111, 121, 121, 148, 148, 148, 153, 153, 159, 163, 163, 167, 178, 199, 209, 209, 253, 253, 261, 264, 264, 264, 288, 294, 298, 304, 304, 306, 313, 329, 329, 334, 342, 348, 349, 367, 367, 373, 378, 378, 387, 391, 391, 402, 406, 406, 409, 410, 411, 416, 416, 438, 442, 442, 445, 455, 458, 474, 478, 478, 514, 514, 516, 531, 562, 563, 572, 573, 579, 579, 581, 581, 594, 619, 652, 652, 662, 675, 675, 691], "frequencies_at_zone_boundary_cm-1": {"X": [70, 80, 99, 102, 115, 123, 127, 127, 132, 137, 154, 161, 164, 167, 187, 204, 209, 216, 217, 218, 221, 232, 251, 260, 287, 299, 302, 304, 307, 311, 319, 319, 325, 332, 337, 343, 345, 350, 358, 359, 359, 362, 368, 372, 377, 387, 390, 393, 395, 402, 403, 407, 413, 420, 430, 434, 440, 441, 447, 452, 471, 474, 490, 499, 506, 510, 534, 534, 568, 570, 572, 573, 583, 585, 587, 604, 619, 627, 653, 671, 674, 676, 684, 703], "Z": [71, 71, 72, 72, 116, 116, 132, 132, 133, 133, 143, 143, 171, 171, 172, 172, 200, 200, 216, 216, 226, 226, 227, 227, 278, 278, 301, 301, 308, 308, 314, 314, 326, 326, 334, 334, 355, 355, 357, 357, 370, 370, 376, 376, 388, 388, 397, 397, 398, 398, 408, 408, 419, 419, 426, 426, 445, 445, 450, 450, 484, 484, 496, 496, 508, 508, 521, 521, 574, 574, 574, 574, 576, 576, 577, 577, 639, 639, 658, 658, 673, 673, 689, 689], "R": [89, 89, 93, 93, 105, 105, 106, 106, 135, 135, 166, 166, 172, 172, 179, 179, 196, 196, 253, 253, 260, 260, 271, 271, 273, 273, 274, 274, 306, 306, 315, 315, 329, 329, 337, 337, 351, 351, 360, 360, 367, 367, 373, 373, 381, 381, 389, 389, 398, 398, 402, 402, 423, 423, 425, 425, 445, 445, 455, 455, 466, 466, 496, 496, 504, 504, 531, 531, 571, 571, 572, 572, 583, 583, 593, 593, 638, 638, 643, 643, 685, 685, 693, 693], "M": [109, 110, 110, 113, 117, 118, 118, 122, 149, 153, 153, 156, 172, 179, 179, 190, 242, 251, 251, 255, 257, 260, 265, 265, 277, 277, 280, 291, 297, 304, 304, 304, 326, 333, 333, 345, 349, 350, 365, 365, 366, 366, 369, 370, 386, 386, 386, 399, 405, 405, 412, 413, 418, 423, 425, 425, 426, 430, 430, 440, 481, 500, 500, 510, 519, 526, 526, 534, 568, 568, 568, 568, 585, 585, 588, 602, 637, 645, 645, 645, 647, 674, 674, 698], "A": [110, 110, 112, 112, 118, 118, 123, 123, 146, 146, 153, 153, 184, 184, 204, 204, 220, 220, 229, 229, 254, 254, 258, 258, 297, 297, 302, 302, 308, 308, 319, 319, 330, 330, 341, 341, 344, 344, 356, 356, 361, 361, 368, 368, 375, 375, 391, 391, 411, 411, 411, 411, 419, 419, 426, 426, 430, 430, 443, 443, 478, 478, 516, 516, 520, 520, 525, 525, 570, 570, 571, 571, 583, 583, 591, 591, 648, 648, 649, 649, 652, 652, 690, 690]}, "dispersion_cm-1": {"(ζ, 0, 0)": {"ζ = 0": [0, 0, 0, 108, 111, 121, 121, 148, 148, 148, 153, 154, 159, 163, 167, 173, 178, 199, 209, 209, 253, 253, 261, 264, 264, 265, 288, 294, 298, 304, 304, 306, 313, 329, 329, 334, 342, 348, 349, 367, 368, 373, 378, 380, 387, 391, 393, 402, 406, 409, 410, 411, 416, 416, 436, 438, 442, 445, 455, 458, 474, 474, 478, 485, 514, 516, 531, 538, 562, 563, 571, 573, 579, 580, 581, 594, 619, 648, 652, 662, 668, 675, 691, 691], "ζ = 1/4*": [36, 53, 96, 108, 111, 116, 124, 138, 139, 140, 144, 160, 163, 165, 178, 189, 198, 206, 209, 224, 232, 241, 243, 256, 289, 292, 292, 298, 302, 302, 309, 312, 323, 329, 337, 346, 347, 350, 353, 358, 367, 367, 375, 376, 378, 386, 389, 392, 404, 407, 407, 413, 414, 423, 430, 435, 438, 448, 453, 458, 460, 475, 487, 491, 511, 514, 532, 536, 564, 571, 572, 573, 577, 581, 590, 597, 613, 644, 658, 660, 673, 674, 686, 698], "ζ = 1/2": [70, 80, 99, 102, 115, 123, 127, 127, 132, 137, 154, 161, 164, 167, 187, 204, 209, 216, 217, 218, 221, 232, 251, 260, 287, 299, 302, 304, 307, 311, 319, 319, 325, 332, 337, 343, 345, 350, 358, 359, 359, 362, 368, 372, 377, 387, 390, 393, 395, 402, 403, 407, 413, 420, 430, 434, 440, 441, 447, 452, 471, 474, 490, 499, 506, 510, 534, 534, 568, 570, 572, 573, 583, 585, 587, 604, 619, 627, 653, 671, 674, 676, 684, 703]}, "(ζ, ζ, 0)": {"ζ = 0": [0, 0, 0, 108, 111, 121, 121, 148, 148, 148, 153, 154, 159, 163, 167, 173, 178, 199, 209, 209, 253, 253, 261, 264, 264, 265, 288, 294, 298, 304, 304, 306, 313, 329, 329, 334, 342, 348, 349, 367, 368, 373, 378, 380, 387, 391, 393, 402, 406, 409, 410, 411, 416, 416, 436, 438, 442, 445, 455, 458, 474, 474, 478, 485, 514, 516, 531, 538, 562, 563, 571, 573, 579, 580, 581, 594, 619, 648, 652, 662, 668, 675, 691, 691], "ζ = 1/4*": [72, 79, 114, 115, 115, 117, 120, 127, 134, 140, 149, 149, 173, 180, 185, 193, 198, 219, 220, 222, 226, 229, 268, 273, 275, 280, 287, 306, 306, 307, 310, 315, 330, 334, 340, 345, 351, 356, 357, 358, 362, 365, 374, 375, 376, 380, 382, 396, 401, 410, 413, 414, 419, 419, 423, 430, 433, 440, 446, 453, 467, 484, 494, 498, 509, 521, 529, 534, 568, 569, 571, 575, 578, 581, 591, 606, 610, 647, 653, 655, 670, 676, 678, 698], "ζ = 1/2": [109, 110, 110, 113, 117, 118, 118, 122, 149, 153, 153, 156, 172, 179, 179, 190, 242, 251, 251, 255, 257, 260, 265, 265, 277, 277, 280, 291, 297, 304, 304, 304, 326, 333, 333, 345, 349, 350, 365, 365, 366, 366, 369, 370, 386, 386, 386, 399, 405, 405, 412, 413, 418, 423, 425, 425, 426, 430, 430, 440, 481, 500, 500, 510, 519, 526, 526, 534, 568, 568, 568, 568, 585, 585, 588, 602, 637, 645, 645, 645, 647, 674, 674, 698]}, "(0, 0, ζ)": {"ζ = 0": [0, 0, 0, 108, 111, 121, 121, 148, 148, 148, 153, 153, 162, 163, 163, 167, 186, 199, 209, 209, 253, 253, 261, 264, 264, 265, 288, 294, 298, 304, 304, 306, 315, 329, 329, 334, 342, 349, 350, 367, 367, 373, 378, 378, 387, 391, 391, 406, 406, 409, 409, 410, 411, 416, 416, 442, 442, 445, 455, 458, 474, 478, 478, 514, 514, 516, 517, 531, 562, 563, 571, 573, 579, 579, 581, 581, 619, 652, 652, 662, 670, 675, 675, 691], "ζ = 1/4*": [38, 38, 61, 97, 99, 124, 125, 142, 143, 145, 148, 149, 166, 166, 168, 170, 190, 205, 211, 212, 224, 237, 246, 250, 267, 285, 297, 299, 301, 303, 310, 311, 324, 327, 331, 336, 345, 348, 355, 364, 365, 374, 378, 382, 387, 387, 390, 399, 404, 406, 408, 410, 410, 415, 427, 439, 440, 444, 451, 456, 477, 478, 491, 501, 509, 518, 521, 524, 567, 568, 572, 574, 577, 578, 580, 580, 625, 648, 661, 662, 664, 672, 684, 691], "ζ = 1/2": [71, 71, 72, 72, 116, 116, 132, 132, 133, 133, 143, 143, 171, 171, 172, 172, 200, 200, 216, 216, 226, 226, 227, 227, 278, 278, 301, 301, 308, 308, 314, 314, 326, 326, 334, 334, 355, 355, 357, 357, 370, 370, 376, 376, 388, 388, 397, 397, 398, 398, 408, 408, 419, 419, 426, 426, 445, 445, 450, 450, 484, 484, 496, 496, 508, 508, 521, 521, 574, 574, 574, 574, 576, 576, 577, 577, 639, 639, 658, 658, 673, 673, 689, 689]}}, "density_of_states": {"bin_width_cm-1": 40, "percent_of_modes": [0, 1, 6, 7, 6, 5, 5, 8, 9, 11, 10, 5, 5, 2, 9, 2, 5, 3]}, "mean_frequency_cm-1": 372, "mean_frequency_by_element_cm-1": {"Mg": 335, "In": 171, "V": 301, "O": 449}, "debye_temperature_of_the_mean_frequency_K": 713, "widest_gap_cm-1": 24, "branch_groups": [{"branches": 68, "range_cm-1": [0, 538], "kinetic_energy_percent": {"O": 49, "Mg": 17, "V": 17, "In": 17}}, {"branches": 16, "range_cm-1": [562, 703], "kinetic_energy_percent": {"O": 92}}], "zero_point_energy_meV_per_atom": 69.1, "vibrational_free_energy_meV_per_atom": {"50 K": 69, "100 K": 68, "200 K": 61, "298 K": 47, "600 K": -32, "1000 K": -192}, "vibrational_entropy_J_per_K_mol_atoms": {"50 K": 0.7, "100 K": 3.4, "200 K": 10.4, "298 K": 17.1, "600 K": 32.0, "1000 K": 44.1}, "isochoric_heat_capacity_J_per_K_mol_atoms": {"50 K": 1.9, "100 K": 6.3, "200 K": 14.4, "298 K": 18.8, "600 K": 23.1, "1000 K": 24.2}, "isochoric_specific_heat_at_298_K_J_per_g_K": 0.519, "mean_on_site_force_constant_N_per_m": {"Mg": 175, "In": 289, "V": 320, "O": 210}, "rms_displacement_along_one_axis_at_298_K_Å": {"Mg": 0.072, "In": 0.067, "V": 0.062, "O": 0.074}, "rms_displacement_along_one_axis_at_0_K_Å": {"Mg": 0.049, "In": 0.033, "V": 0.037, "O": 0.053}, "rms_displacement_by_axis_at_298_K_Å": {"Mg": {"c": 0.075, "perpendicular to c": 0.071}, "In": {"c": 0.068, "perpendicular to c": 0.066}, "V": {"c": 0.061, "perpendicular to c": 0.062}, "O": {"c": 0.075, "perpendicular to c": 0.073}}}, "ground_state": {"method": "r²SCAN+U", "program": "dft", "energy_above_hull_meV_per_atom": 21, "magnetic_order": "antiferromagnetic"}, "notes_on_the_results": {"notes": ["The optical frequencies at Γ are without the shift of the longitudinal modes, which takes none above the highest.", "The zone's boundary is listed only where a wave doubles the cell. The softest mode there has 56% of its kinetic energy on In, 21% on V and 19% on O, and moves the atoms mostly perpendicular to c.", "The forces are those of its calculated antiferromagnetic order at 0 K."]}, "run_times": {"this_property": ["r²SCAN+U single point, 101 runs (spin-polarised): from 58 s (28 atoms, 128 k-points) to 12 min (56 atoms, 64 k-points) on 16 vCPUs, summing to 8.9 h.", "PBEsol+U single point, 2 runs (28 atoms, 36 k-points, spin-polarised): 40 to 47 s each on 4 vCPUs (Intel Xeon).", "PBEsol+U single point, 2 runs (28 atoms, spin-polarised): 53 s (108 k-points) and 74 s (256 k-points) on 16 vCPUs (Intel Xeon).", "PBEsol+U search for the lowest filling of the orbitals (28 atoms, 8 k-points, spin-polarised, light settings): 2.4 min on 4 vCPUs (Intel Xeon).", "PBEsol+U relaxation, 2 runs (28 atoms, spin-polarised): 29 s (64 k-points, 2 steps) and 30 s (36 k-points, 5 steps) on 16 vCPUs (Intel Xeon).", "PBEsol+U single point with band energies, 2 runs (28 atoms, 108 k-points, spin-polarised): 27 s (bands at 12 k-points) and 90 s (bands at 104 k-points) on 16 vCPUs (Intel Xeon).", "PBEsol+U DFPT permittivity and Born charges with their ground state (28 atoms, 72 k-points, 144-point k-mesh for the field's response in a reduced basis, spin-polarised): 9.1 min on 32 vCPUs (Intel Xeon).", "phonopy, phonon spectrum and thermal properties from given force constants (28 atoms): 7 s on 4 vCPUs (Intel Xeon).", "phonopy, phonon density of states from given force constants (28 atoms): 2 s on 4 vCPUs (Intel Xeon).", "phonopy, phonon dispersion from given force constants (28 atoms): 2 s on 4 vCPUs (Intel Xeon).", "Together these used 149 vCPU-hours."]}}